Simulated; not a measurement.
{"property": "adsorption energy", "adsorbate": "imidazole", "adsorbate_name": "imidazole", "adsorbate_formula": "C3H4N2", "surface": "TiN(111), with a full layer of NH in the places of the next N", "series": ["Adsorption of aromatic rings on TiN(111), with a full layer of NH in the places of the next N, changing the ring", "Adsorption of imidazole on TiN(111), changing how the surface is ended"], "definition": "The energy of the slab with one adsorbate, less those of the relaxed clean slab and the free adsorbate, so that a negative one means binding. It has no zero-point, thermal or spin–orbit term.", "method": "Plane-wave PAW DFT, with a dipole correction and Gaussian smearing of 0.2 eV, extrapolated to none. r²SCAN+rVV10 relaxed the slabs at a cutoff of 570 eV with a shifted 2×2 mesh, and their energies are single points with a shifted 3×3 mesh. rev-vdW-DF2 and vdW-DF2 each relaxed the lowest structure and its references again, with no search of its own (so a looser form may be lower in it) and with the slab scaled to its own lattice, at 510 eV (570 for vdW-DF2). The free adsorbate is in a box, at Γ with 0.01 eV of smearing, relaxed from a conformer that the learned potential OrbMol chose. The DFT code's cutoffs are the middle of a smooth edge, and its single points have its search for lower electronic states. The slab's runs have no spin.", "slab": "The slab was cut from the bulk crystal, with 7 atomic layers, of which 4 are Ti. The lowest 3 are held at the bulk's places. A held layer of O covers its back. Its cell has 48 Ti, 48 N, 12 H and 12 O, and one adsorbate on one side, which is 1.08 per nm².", "search": "The learned potential PET-MAD with D3 and another learned potential proposed poses from 240 starts and 48 further moves. DFT took a few steps in 10 trials, and went on to relax 4. The search was for the whole molecule, and didn't look for its reactions, whose products may lie much lower. Starts were put in contact, so a barrier may lie between the gas and a structure here.", "known_errors": "This sort of face wasn't checked against measurements. On others r²SCAN+rVV10 mostly bound small adsorbates too strongly, with mean errors of 23% for atoms, radicals and CO on bare metals, 31% for other molecules there and 41% on bare conducting compounds. Against the RPA on its own structures, on Cu, Ru, Mo and TiN, r²SCAN+rVV10 bound molecules more strongly by 0.42 eV on average (44%, in 38 cases), and atoms and radicals by 0.45 eV (12%, in 17). rev-vdW-DF2 did so by 21% and 13%. In 70 random cases, two searches that were at least as thorough as this one differed by over 0.05 eV in five (by up to 1.2 eV, or about 50%), and in a sixth only one of them found a minimum with the molecule whole. So a lower structure is missed in a few per cent or more. In 25 cases, 1.3 to 2 times the area moved the energy by 0.02 eV on average (1%), and 0.19 at most. On ten metallic faces two more held layers moved CO's and O's energies by 0.06 eV on average (2%), and by 0.13 at most.", "notes": ["The full, ordered layer is an idealised ending."], "adsorption_energy_eV": {"r²SCAN+rVV10": -0.45, "rev-vdW-DF2": -0.37, "vdW-DF2": -0.38}, "agreement": "The 3 functionals agree on the sign. They span 0.08 eV, or 18% of r²SCAN+rVV10's value.", "in_r²SCAN+rVV10": {"geometry": {"about": "A bond here is a distance within 0.4 Å of the sum of two covalent radii, or 0.3 Å with H.", "binding": "No atom of it is within bonding distance of the surface. It donates 1 hydrogen bond and accepts 1 hydrogen bond.", "hydrogen_bonds_ang": [{"adsorbate N–H···N": 2.3}, {"surface N–H···N": 2.36}], "height_of_its_lowest_N_over_the_outermost_N_ang": 2.59, "its_most_changed_bonds_free_and_adsorbed_ang": {"N–H": [[1.005, 1.017]]}, "largest_move_in_the_slab_but_for_H_ang": {"Ti": 0.03}, "shortest_distance_to_its_periodic_images_ang": 7.03}, "parts_of_the_energy_eV": {"straining_the_slab": 0.09, "straining_the_adsorbate": 0.02, "joining_the_two_in_those_shapes": -0.56}, "rVV10's_term_within_the_whole_eV": -0.24, "bader_charges_e": {"net_on_the_adsorbate's_atoms": -0.03, "at_its_closest_bonds_before_and_after": {"adsorbate H (which had bonds to 1 N)": [0.43, 0.48], "surface N (which had bonds to 1 H and 3 Ti)": [-1.45, -1.46], "surface H (which had bonds to 1 N)": [0.35, 0.38], "adsorbate N (which had bonds to 2 C and 1 H)": [-1.3, -1.34]}}, "dipole_of_the_free_adsorbate_debye": 3.76, "work_function_clean_and_covered_eV": [2.49, 3.82], "d_band_centre_of_the_clean_site_from_the_fermi_level_eV": {"Ti": 1.08}, "other_relaxed_structures": [{"binding": "No atom of it is within bonding distance of the surface. It donates 1 hydrogen bond.", "energy_from_the_same_zero_eV": -0.45}, {"binding": "No atom of it is within bonding distance of the surface, and it has no ordinary hydrogen bond.", "energy_from_the_same_zero_eV": -0.42}], "structure": {"about": "In Å, from the slab's nearest atom, with z along the outward normal.", "cell_ang": [[10.347, 0.0, 0.0], [-5.174, 8.961, 0.0], [0.0, 0.0, 31.0]], "adsorbate": ["C 2.17 0.98 3.59", "C 1.40 0.86 2.46", "N 2.13 0.08 1.60", "C 3.29 -0.22 2.23", "N 3.35 0.31 3.43", "H 1.94 1.51 4.50", "H 0.42 1.24 2.20", "H 1.89 -0.14 0.64", "H 4.06 -0.82 1.76"], "nearest_atoms_of_the_slab": ["H 0.00 0.00 0.00", "H 2.95 -1.74 -0.01", "H 2.93 1.62 0.01", "N 0.27 0.01 -0.98", "N 2.86 -1.49 -0.99", "H 5.46 0.04 0.03", "N 2.87 1.52 -1.00", "H 0.28 3.01 0.03", "Ti 1.13 -1.47 -2.04", "H 5.45 -3.01 0.02", "N 5.45 0.01 -0.99", "Ti 1.14 1.51 -2.05", "Ti 3.72 0.02 -2.04", "H 0.26 -3.00 0.03", "H -2.35 1.50 0.02", "N 0.27 -2.97 -0.98", "N 0.27 3.00 -0.98", "N 5.44 -2.98 -0.99"]}}, "as_the_other_functionals_relaxed_it": {"rev-vdW-DF2": {"lattice_longer_by_percent": 0.1, "distance_from_its_H_to_Ti_ang": 3.14}, "vdW-DF2": {"lattice_longer_by_percent": 2.5, "binding": "No atom of it is within bonding distance of the surface, and it has no ordinary hydrogen bond.", "distance_from_its_N_to_H_ang": 2.46}}, "orbital_levels_from_the_vacuum_eV": {"about": "An empty level within 1.2 eV of the vacuum is left out.", "r²SCAN+rVV10": {"free_adsorbate": {"highest_filled": -5.85}}}, "runs_below": "They are those on the slab with its adsorbate, and any that ran out of memory. The references' had like inputs, and are left out with their warnings. The first steps were stopped after six on purpose, which the DFT code can call a failure.", "run_times": ["relaxations with a learned potential, and not DFT (129 atoms): 38 s on one shared H100.", "search for poses with the learned potential PET-MAD-S 1.6.0 and D3 (129 atoms): 1,030 s on 16 vCPUs (Intel Xeon).", "r²SCAN+rVV10 first steps from several poses in the DFT code, 3 runs (129 atoms): 1,983 to 3,581 s each on 8 vCPUs (Intel Xeon).", "r²SCAN+rVV10 relaxation, 4 runs (129 atoms): 84 to 913 s each on 8 vCPUs (AMD EPYC).", "run in the DFT code that needed more memory, 2 runs: 398 to 1,037 s each on 8 vCPUs (AMD EPYC).", "r²SCAN+rVV10 single point (129 atoms): 450 s on 16 vCPUs (Intel Xeon).", "r²SCAN+rVV10 single point, 2 runs (129 atoms): 431 to 520 s each on 8 vCPUs (AMD EPYC).", "rev-vdW-DF2 relaxation (129 atoms): 729 s on 8 vCPUs (AMD EPYC).", "rev-vdW-DF2 single point (129 atoms): 160 s on 8 vCPUs (Intel Xeon).", "vdW-DF2 relaxation (129 atoms): 950 s on 8 vCPUs (AMD EPYC).", "vdW-DF2 single point (129 atoms): 70 s on 16 vCPUs (AMD EPYC)."]}